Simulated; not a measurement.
{"formula": "BiOs2O6", "space_group": "C2/c", "property": "relaxed structure and formation energy", "method": {"name": "r²SCAN", "program": "dft", "known_error": "On oxides and halides in our tests, it missed measured formation enthalpies by 0.07 eV per atom and volumes by 1% on average. Its competing phases and elements may have used any of our builds. Put on one zero, their energies agreed within 0.13 meV per atom in nine of ten, but about one magnetic run in fifty ended in another state."}, "notes": ["A learned potential took the relaxation's first steps, and DFT finished it. No distortion of lower symmetry was looked for, except any that an order of spins or orbitals brings, so the crystal may be unstable against one.", "The values with spin–orbit coupling rest on a further run, with no atom moved and the spins started along c. All the others leave it out. In our tests on four compounds of Pb, formation energies lay 0.12 eV per atom below measured enthalpies on average without the coupling, and 0.03 below with it.", "The hull is built from a list of measured and predicted phases of these elements, in the same method. Most of those were relaxed by a learned potential and then loosely by DFT, which in a few left the potential's cell as it was.", "In our tests the cohesive energies of 22 transition metals missed by 0.4 eV per atom on average, and a compound carries its elements' errors in proportion.", "Without spin–orbit coupling, which lowers free atoms of Tl, Pb, Bi and Po, the cohesive energy is too high.", "The states at the Fermi level are averaged over about 0.1 eV.", "A label such as O1 counts that element's sites, in the structure's order.", "The formation energy is relative to rhombohedral Bi, hcp Os and O₂ molecules.", "Our list of phases has no other structure of this formula, so none was compared.", "Without a U, r²SCAN can turn an insulating oxide or halide with moments into a metal.", "The magnetic orders were compared without spin–orbit coupling, which is strong on Os, and can change which is lowest.", "r²SCAN can give a metal moments that are too large, or that the real one lacks, and can choose the wrong order."], "caution": "Some of these results are doubtful; see the notes after them.", "values": {"formation_energy_eV_per_atom": -1.193, "energy_above_hull_meV_per_atom": 0, "cohesive_energy_eV_per_atom": 5.14, "band_gap_eV": 0.0, "states_at_fermi_level_per_eV_per_atom": 0.31, "unenhanced_sommerfeld_coefficient_mJ_per_K2_per_mol_of_atoms": 0.73, "density_g_per_cm3": 10.6, "volume_Å3_per_atom": 11.93, "magnetic_order": "antiferromagnetic", "kind_of_order_is_decided_in_this_method": false, "net_moment_μB_per_formula_unit": 0.0, "formation_energy_with_spin_orbit_eV_per_atom": -1.152, "band_gap_with_spin_orbit_eV": 0.0, "states_at_fermi_level_with_spin_orbit_per_eV_per_atom": 0.43, "dimensions_of_bonding": 3, "is_polar": false, "nearest_neighbours_Å": {"Os–O": 1.93, "Bi–O": 2.15}, "neighbours": {"Bi": "6 O (2 at 2.15, 2 at 2.29 and 2 at 2.76 Å) [2 more O at 3.07 Å]", "Os": "6 O at 1.93 to 2.01 Å and 1 Os at 2.55 Å [OsO₆ octahedron, angles 83 to 101°]", "O1": "1 Os at 1.95 Å and 2 Bi at 2.15 and 2.29 Å", "O2": "2 Os at 1.93 and 1.95 Å (135° apart) and 1 Bi at 2.76 Å", "O3": "3 Os (1 at 1.96, 1 at 1.99 and 1 at 2.01 Å)"}, "shortest_distances_of_other_pairs_Å": {"Bi–Bi": 3.57, "Bi–Os": 3.58}, "lowest_mixture_of_other_formulas": [{"formula": "BiOsO4", "space_group": "C2/c", "share_of_atoms": 0.667, "formation_energy_eV_per_atom": -1.238, "structure_is_from": "our own calculations"}, {"formula": "OsO2", "space_group": "P4_2/mnm", "share_of_atoms": 0.333, "formation_energy_eV_per_atom": -1.048, "structure_is_from": "the Materials Project"}], "energy_above_that_mixture_meV_per_atom": -18}, "structure": {"cell": {"a": 16.061, "b": 4.876, "c": 5.489, "beta": 92.35}, "sites": [["Bi", "4e", 0, 0.2342, 0.25], ["Os", "8f", 0.1796, 0.2648, 0.8844], ["O", "8f", 0.0697, 0.0987, 0.9144], ["O", "8f", 0.1351, 0.4657, 0.6058], ["O", "8f", 0.2159, 0.0273, 0.168]], "relaxed_in": "r²SCAN", "before_relaxation": {"source": "a calculated one from the Open Quantum Materials Database", "space_group": "C2/c", "cell": {"a": 16.05, "b": 4.878, "c": 5.497, "beta": 92.63}, "sites": [["Bi", "4e", 0, 0.2438, 0.25], ["Os", "8f", 0.1783, 0.2635, 0.8828], ["O", "8f", 0.0687, 0.0983, 0.9135], ["O", "8f", 0.1315, 0.4658, 0.6026], ["O", "8f", 0.2164, 0.0253, 0.1653]]}}, "notes_on_the_results": {"notes": ["Through its 6 O, Bi shares edges with 2 Bi and 2 Os, and corners with 4 Os. Through its 6 O, Os shares edges with 1 Bi and 1 Os, and corners with 2 Bi and 6 Os (Os–O–Os 135 to 144°).", "The magnetic order is undecided, since the lowest states are too close to rank with confidence.", "Spin–orbit coupling takes its largest spin moment from 0.32 to 0.04 μB."]}, "run_times": {"relaxation_and_ground_state": ["The learned potential PET-MAD, first guess at the structure, which DFT may not use (18 atoms): 17 s on 4 vCPUs (AMD EPYC).", "r²SCAN single point, 2 runs (18 atoms): 21 s (100 k-points, light settings) and 40 s (48 k-points, spin-polarised) on 4 vCPUs (Intel Xeon).", "r²SCAN single point, 12 runs: from 10 s (18 atoms, 100 k-points, spin-polarised, light settings) to 76 s (18 atoms, 400 k-points, spin-polarised) on 16 vCPUs, summing to 4.9 min.", "r²SCAN relaxation, 2 runs (18 atoms, 192 k-points, 8 steps): 20 s and 37 s (spin-polarised) on 16 vCPUs.", "r²SCAN single point with band energies (18 atoms, 400 k-points, bands at 520 k-points, spin-polarised): 79 s on 16 vCPUs (AMD EPYC).", "r²SCAN single point with density of states (18 atoms, 100 k-points, 800-point k-mesh for the density of states, spin-polarised): 27 s on 16 vCPUs (AMD EPYC).", "r²SCAN+SOC single point with density of states, 2 runs (18 atoms, 100 k-points, 800-point k-mesh for the density of states): 87 s to 1.9 min each on 16 vCPUs (AMD EPYC).", "r²SCAN+SOC single point with density of states (18 atoms, 100 k-points, 800-point k-mesh for the density of states): 9.5 min on 32 vCPUs (Intel Xeon).", "Together these used 8.1 vCPU-hours."]}}